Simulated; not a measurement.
{"formula": "ZnNiMnO4", "space_group": "P4_122", "property": "dielectric response", "method": {"name": "r²SCAN+U (U = 2.4 eV on Ni and 1.7 eV on Mn) finite displacements for the vibrations and the Born charges, by forces and Berry phases, and HSE06 perturbation theory for the electronic permittivity, at 0 K, in its magnetic order", "program": "dft", "known_error": "In our tests of this method on magnetic insulators in which HSE06 gave a value, most of them with a U, the electronic permittivity was typically 5% from the measured one (12 crystals, whose mean errors reached 10%), and the static one typically 7% (15, many measured at room temperature, whose mean errors reached 21%)."}, "notes": ["Perturbation theory here doesn't take r²SCAN with spin, so the electronic permittivity is HSE06's, on the same structure.", "The indices and the reflectance, at normal incidence, hold well below the gap and above the vibrations, and the polarisability is by Clausius and Mossotti's relation. A single permittivity is a mean over directions, and the single index and the reflectance follow from the mean electronic permittivity. The principal indices are listed lowest first, and the birefringence is their spread.", "Tensors have x along a and y in the plane of a and b, and a Born tensor is that of the atom at its site's listed position, with a row for each direction of the field. An element's sites are numbered in the structure's order.", "The listed frequencies are harmonic, at Γ and transverse, with each degenerate set given once. Stability away from Γ wasn't calculated.", "The static permittivity is for a cell that keeps its shape, so it leaves out any part from a piezoelectric strain.", "The remaining notes are on the crystal's structure and ground state.", "In our tests on oxides, the gap in r²SCAN with a U missed measured ones by 0.5 eV on average, and was about as often too wide as too narrow.", "r²SCAN+U can choose the wrong magnetic order, or give one to a crystal that really has none."], "caution": "Some of these results are doubtful; see the notes after them.", "structure": {"cell": {"a": 5.874, "c": 8.223}, "sites": [["Zn", "4c", 0.2476, 0.2476, 0.375], ["Ni", "4a", 0, 0.252, 0], ["Mn", "4b", 0.5, 0.25, 0], ["O", "8d", 0.0319, 0.2674, 0.7514], ["O", "8d", 0.2658, 0.4833, 0.9819]], "relaxed_in": "r²SCAN+U (U = 2.4 eV on Ni and 1.7 eV on Mn)", "starting_structure": "a guess, made by putting other elements into another crystal's structure, and relaxing or resizing it with learned potentials"}, "values": {"static_permittivity": 10.9, "electronic_permittivity": 5.16, "ionic_permittivity": 5.77, "refractive_index": 2.27, "principal_refractive_indices": [2.26, 2.278, 2.278], "birefringence": 0.018, "reflectance_below_the_gap": 0.151, "electronic_polarisability_Å3_per_formula_unit": 9.84, "static_permittivity_tensor": [[10.9, 0, 0], [0, 10.9, 0], [0, 0, 11.0]], "electronic_permittivity_tensor": [[5.19, 0, 0], [0, 5.19, 0], [0, 0, 5.11]], "born_charges_e": [{"site": "Zn", "mean": 2.44, "tensor": [[2.48, -0.14, 0.34], [-0.14, 2.48, -0.34], [-0.1, 0.1, 2.36]]}, {"site": "Ni", "mean": 1.95, "tensor": [[2.56, 0, -0.61], [0, 1.29, 0], [-0.48, 0, 1.99]]}, {"site": "Mn", "mean": 3.87, "tensor": [[4.06, 0, 1.21], [0, 3.68, 0], [1.22, 0, 3.86]]}, {"site": "O1", "mean": -2.03, "tensor": [[-2.42, -0.63, -0.15], [-0.6, -2.1, -0.04], [-0.08, 0.13, -1.57]]}, {"site": "O2", "mean": -2.09, "tensor": [[-1.85, 0.43, -0.13], [0.55, -1.9, 0.22], [-0.22, 0.13, -2.53]]}], "infrared_active_frequencies_cm-1": [138, 168, 170, 174, 175, 176, 178, 222, 242, 251, 316, 321, 335, 345, 356, 394, 418, 434, 457, 458, 462, 476, 478, 515, 543, 564, 586, 607, 619, 645, 663], "permittivity_that_each_adds": [0.0, 0.08, 0.23, 0.15, 0.01, 0.02, 0.29, 0.0, 0.13, 0.02, 0.03, 0.6, 0.15, 0.01, 0.13, 0.0, 0.09, 0.5, 0.01, 0.61, 0.6, 0.59, 0.01, 0.05, 0.78, 0.14, 0.24, 0.15, 0.05, 0.07, 0.01], "other_optical_frequencies_cm-1": [124, 126, 136, 170, 173, 181, 228, 235, 280, 299, 310, 365, 376, 394, 398, 404, 450, 456, 497, 498, 503, 515, 538, 545, 568, 575, 605, 624, 674, 692], "highest_polar_longitudinal_frequency_cm-1": 707}, "ground_state": {"method": "r²SCAN+U", "program": "dft", "energy_above_hull_meV_per_atom": 0, "magnetic_order": "ferrimagnetic"}, "notes_on_the_results": {"notes": ["Of the 5.77 that the ions add to the mean permittivity, 0.78 comes from the vibration at 543 cm⁻¹ (kinetic energy 77% O and 20% Mn), 0.61 from that at 458 cm⁻¹ (78% O and 16% Mn) and 0.60 from that at 321 cm⁻¹ (45% Ni, 26% Mn and 22% O). The lowest vibration that adds 0.1 or more is at 170 cm⁻¹ (52% Zn, 32% Ni and 13% O), and adds 0.23. The polar vibrations' mean frequency, weighted by what each adds and taken over inverse squares, is 334 cm⁻¹. That leaves out those under 170 cm⁻¹, which together add only 0.09.", "The lowest optical vibration's kinetic energy is 55% Zn, 21% Ni, 13% O and 11% Mn, and the highest one's 99% O.", "Where the gap without exact exchange is narrow or closed, as it is here, HSE06's electronic permittivity can be far off.", "For comparison, the crystal was relaxed again and calculated wholly in PBEsol, with a U of 3.9 eV on Mn and 6.2 eV on Ni. Its volume there is the same. Its gap on the k-mesh is then 1.23 eV. That gives a mean electronic permittivity of 6.17 and a static one of 11.6, with the lowest vibration at 119 cm⁻¹. That relaxation, and any run in PBEsol with phonons or Berry phases, count in this record's times, but not in its values."]}, "run_times": {"this_property": ["r²SCAN+U finite-difference Γ-point phonons with their ground state (28 atoms, 64 k-points, spin-polarised): 15 min on 16 vCPUs (Intel Xeon).", "r²SCAN+U single point with Berry-phase polarisation, 22 runs (28 atoms, 100 k-points, spin-polarised): 17 s to 2.5 min each on 16 vCPUs (Intel Xeon), summing to 27 min.", "HSE06 single point (28 atoms, 3×3×3 k-mesh, spin-polarised): 86 s on 16 vCPUs (Intel Xeon).", "HSE06 DFPT permittivity and Born charges with their ground state (28 atoms, 3×3×3 k-mesh, further k-points of its own for the field's response, spin-polarised): 4.0 min on 32 vCPUs (AMD EPYC).", "PBEsol+U single point, 2 runs (28 atoms, spin-polarised): 30 s (36 k-points) and 94 s (150 k-points) on 4 vCPUs (Intel Xeon).", "PBEsol+U relaxation (28 atoms, 36 k-points, spin-polarised, 5 steps): 17 s on 16 vCPUs (Intel Xeon).", "PBEsol+U single point with band energies, 4 runs (28 atoms, 150 k-points, spin-polarised): from 27 s (bands at 6 k-points) to 50 s (bands at 66 k-points) on 16 vCPUs (Intel Xeon), summing to 2.5 min.", "PBEsol+U DFPT Γ-point phonons, permittivity and Born charges with their ground state (28 atoms, 64 k-points, further k-points of its own for the field's response, spin-polarised): 5.9 min on 16 vCPUs (Intel Xeon).", "Together these used 16 vCPU-hours."]}}